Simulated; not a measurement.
{"formula": "ZnAlON", "space_group": "Pmc2_1", "property": "Seebeck coefficient against doping and temperature", "of": {"carriers": "electrons"}, "method": {"name": "Boltzmann equation at a constant relaxation time, on HSE06's bands with spin–orbit coupling, as our own script fitted them to its levels and r²SCAN's", "program": "The DFT code and BoltzTraP2 26.3.1", "known_error": "In our only tests with gaps over 1 eV in r²SCAN, on three oxides and TiCoSb, whose gaps reach 2.2 eV, it fell short of all 14 measured coefficients, typically by a third."}, "notes": ["BoltzTraP2 interpolated the bands from 446 k-points that symmetry leaves distinct, and misses further points near the edges by about 1 meV.", "Each mass is that of one parabolic band with as many electrons and the same conductivity or Seebeck coefficient.", "The values without an axis are for grains of all orientations side by side.", "While one sign of carrier conducts, the coefficient depends on how the relaxation time changes with energy, and not on its length. The second set of values has scattering in proportion to the density of states, which in doped crystals missed measurements by more, nearly always falling short, and sometimes had the wrong sign.", "The highest power factor is sought among the dopings of 10¹⁷ to 10²¹ per cm³ that give the coefficient the carriers' own sign, and leave the Fermi level within 0.5 eV of the gap.", "Doping only moves the Fermi level in the static crystal's bands, which is crude at 10²¹ per cm³. Phonon drag and polarons are left out, and whether the crystal can be so doped or so heated isn't calculated.", "The remaining notes are on the crystal's structure and ground state.", "The gap of an oxide of Zn, Cd, In or tetravalent Sn in r²SCAN is often half the real one."], "caution": "Some of these results are doubtful; see the notes after them.", "values": {"net_doping_per_cm3": [1e+18, 1e+19, 1e+20, 1e+21], "seebeck_coefficient_microvolt_per_K": {"300 K": [-339, -156, -43, null], "600 K": [-429, -237, -84, null], "900 K": [-483, -288, -118, null]}, "seebeck_coefficient_with_scattering_by_density_of_states_microvolt_per_K": {"300 K": [-290, -117, -24, null], "600 K": [-379, -190, -51, null], "900 K": [-431, -238, -77, null]}, "seebeck_coefficient_by_axis_microvolt_per_K": {"a": {"300 K": [-339, -156, -43, null], "600 K": [-428, -236, -83, null], "900 K": [-482, -288, -118, null]}, "b": {"300 K": [-340, -157, -44, null], "600 K": [-430, -238, -85, null], "900 K": [-485, -290, -120, null]}, "c": {"300 K": [-339, -156, -43, null], "600 K": [-428, -236, -83, null], "900 K": [-482, -287, -117, null]}}, "conductivity_over_relaxation_time_1e18_per_ohm_m_s": {"300 K": [0.092, 0.91, 8.3, null], "600 K": [0.089, 0.88, 8.1, null], "900 K": [0.086, 0.85, 8.0, null]}, "conductivity_over_relaxation_time_by_axis_1e18_per_ohm_m_s": {"a": {"300 K": [0.09, 0.89, 8.0, null], "600 K": [0.086, 0.86, 7.9, null], "900 K": [0.083, 0.82, 7.7, null]}, "b": {"300 K": [0.093, 0.92, 8.6, null], "600 K": [0.091, 0.9, 8.5, null], "900 K": [0.088, 0.88, 8.3, null]}, "c": {"300 K": [0.092, 0.91, 8.2, null], "600 K": [0.089, 0.88, 8.1, null], "900 K": [0.086, 0.85, 7.9, null]}}, "fermi_level_above_the_conduction_band_bottom_eV": {"300 K": [-0.03, 0.04, 0.25, null], "600 K": [-0.13, 0.01, 0.24, null], "900 K": [-0.24, -0.05, 0.22, null]}, "conductivity_mass_in_electron_masses": {"300 K": [0.31, 0.31, 0.34, null], "600 K": [0.32, 0.32, 0.35, null], "900 K": [0.33, 0.33, 0.35, null]}, "seebeck_mass_in_electron_masses": {"300 K": [0.3, 0.3, 0.31, null], "600 K": [0.3, 0.3, 0.31, null], "900 K": [0.31, 0.31, 0.32, null]}, "highest_power_factor_over_relaxation_time_1e10_W_per_m_K2_s": {"300 K": 2.3, "600 K": 6.2, "900 K": 11}, "doping_at_that_power_factor_per_cm3": {"300 K": 1e+19, "600 K": 4e+19, "900 K": 8e+19}, "seebeck_coefficient_at_that_power_factor_microvolt_per_K": {"300 K": -133, "600 K": -133, "900 K": -135}, "gap_of_these_bands_eV": 2.51}, "structure": {"cell": {"a": 3.161, "b": 5.446, "c": 5.157}, "sites": [["Zn", "2a", 0, 0.1806, 0], ["Al", "2b", 0.5, 0.3437, 0.4848], ["O", "2a", 0, 0.1888, 0.5871], ["N", "2b", 0.5, 0.347, 0.1282]], "relaxed_in": "r²SCAN", "starting_structure": "a calculated one from the Open Quantum Materials Database"}, "ground_state": {"method": "r²SCAN", "program": "dft", "energy_above_hull_meV_per_atom": 59, "magnetic_order": "none"}, "notes_on_the_results": {"notes": ["The bands are r²SCAN's, corrected by a fit to HSE06's own levels at 64 k-points. Near the edges the fit misses a point that is left out of it by about 1 meV, on average.", "The bands have a gap of 2.51 eV, against a gap of 1.59 eV in r²SCAN with spin–orbit coupling.", "Within 0.3 eV of their bottom, the conduction bands have minima at Γ (one valley).", "A null Seebeck coefficient at one doping is where the Fermi level would lie over 0.5 eV beyond the gap, which wasn't calculated.", "The remaining notes are on the crystal's structure and ground state.", "The crystal lies 59 meV per atom above another structure of this formula, one from OQMD in space group Pmc2_1 too but with its atoms arranged differently."]}, "run_times": {"this_property": ["r²SCAN+SOC single point with band energies, 3 runs (8 atoms, 90 k-points): from 6 s (bands at 81 k-points) to 24 s (bands at 255 k-points) on 16 vCPUs, summing to 49 s.", "r²SCAN+SOC single point with band energies (8 atoms, 90 k-points, bands at 16 k-points): 18 s on 4 vCPUs (Intel Xeon).", "Gaussian-process model of a hybrid's correction to the bands, 3 runs: 1 to 2 s each on 4 vCPUs (AMD EPYC), summing to 5 s.", "HSE06+SOC single point with band energies, 2 runs (8 atoms, 54 k-points, light settings): 30 s (bands at 20 k-points) and 70 s (bands at 28 k-points) on 16 vCPUs.", "BoltzTraP2, band interpolation and Boltzmann transport (8 atoms, 6 bands, 446 irreducible k-points): 8 s on 4 vCPUs (AMD EPYC).", "BoltzTraP2, band interpolation and search for valleys (8 atoms, 6 bands, 446 irreducible k-points): 7 s on 4 vCPUs (AMD EPYC).", "Together these used 42 vCPU-minutes."]}}